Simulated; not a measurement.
{"formula": "LaSbO4", "space_group": "C2/c", "property": "lattice thermal conductivity", "of": {"temperature_K": 600}, "method": {"name": "the phonons' Boltzmann equation with three-phonon, four-phonon and isotope scattering, and wave-like tunnelling between branches, on forces from r²SCAN", "program": "The DFT code, phono3py 4.13 and FourPhonon 1.3, with our own scripts for the force constants", "known_error": "In our test of r²SCAN near 300 K on 44 crystals that are bonded in three dimensions, it lay typically 13% above single crystals' measured values and 50% above polycrystals', and one in ten was off by a factor of 2."}, "notes": ["The crystal is taken as perfectly ordered, and any mixing of its elements on one kind of site, as in a solid solution, would usually lower the conductivity, and greatly if their masses differ widely.", "The conductivity is a mean over directions, for the perfect lattice as it is at 0 K, whether or not that survives to this temperature.", "The force constants were fitted to the forces in 118 randomly displaced supercells, with Born charges found by perturbation theory with r²SCAN.", "The strongest bonds set the cubic forces' share, which says little of a loosely held atom.", "The carriers' medians are weighted by the heat that each mode carries, and that of the free path needn't be the product of the other two. These medians follow whichever modes still carry the heat, so more scattering can raise them.", "Branches are counted from the lowest at each wavevector.", "The phonons' mesh has 770 wavevectors, and a listed mode's share of the heat is that of all its equivalent wavevectors together. The modes nearest Γ also stand for the longer waves that the mesh misses, so their shares, and those of the lowest frequencies, depend on the mesh.", "Tunnelling between branches is in the conductivity, and is left out of the shares of the heat and of the medians.", "An element's sites are numbered in the order in which the structure lists them.", "Wavevectors q are in the reciprocal axes of the conventional cell. After ≡ comes the shortest equivalent one.", "The values leave out spin–orbit coupling.", "The remaining notes are on the crystal's structure and ground state.", "The gap in r²SCAN is typically 20 to 30% too narrow, by our tests."], "caution": "The crystal's structure or ground state is in some doubt; see the notes after the results.", "values": {"conductivity_W_per_m_K": 3.6, "conductivity_by_axis_W_per_m_K": {"a": 4.3, "b": 3.1, "c": 4.3}, "principal_conductivities_W_per_m_K": [3.1, 3.2, 4.6], "isotopically_pure_conductivity_W_per_m_K": 3.6, "conductivity_in_100_nm_grains_W_per_m_K": 2.9, "conductivity_by_axis_within_one_100_nm_grain_W_per_m_K": {"a": 3.4, "b": 2.5, "c": 3.4}, "frequency_below_which_heat_is_carried_in_100_nm_grains_cm-1": {"50%": 78, "90%": 346}, "percent_of_heat_by_the_lowest_three_branches_in_100_nm_grains": 66, "lattice_thermal_diffusivity_mm2_per_s": 1.3, "isochoric_heat_capacity_MJ_per_m3_K": 2.76, "heat_carriers": {"median_free_path_nm": 17, "median_speed_km_per_s": 3.0, "median_lifetime_ps": 5.0, "percent_of_heat_capacity_that_carries_half_the_heat": 0.87}, "frequency_below_which_heat_is_carried_cm-1": {"50%": 66, "90%": 259}, "percent_of_heat_by_frequency_cm-1": {"0 to 50": 36, "50 to 100": 37, "100 to 150": 12, "150 to 200": 3, "200 to 250": 2, "250 to 300": 1, "300 to 350": 1, "350 to 400": 1, "400 to 450": 2, "over 450": 5}, "percent_of_heat_by_branch": {"1": 22, "2": 25, "3": 26, "4": 4, "5": 2, "6": 3, "7 to 36": 17}, "modes_that_carry_the_most_heat": [{"branch": 3, "at": "q = (1/7, 0, −1/11)", "equivalent_wavevectors": 2, "frequency_cm-1": 46, "speed_km_per_s": 6.3, "lifetime_ps": 20, "percent_of_heat": 2.9}, {"branch": 3, "at": "q = (0, 1/5, 0)", "equivalent_wavevectors": 2, "frequency_cm-1": 30, "speed_km_per_s": 5.1, "lifetime_ps": 33, "percent_of_heat": 2.7}, {"branch": 3, "at": "q = (0, 0, 1/11)", "equivalent_wavevectors": 2, "frequency_cm-1": 43, "speed_km_per_s": 5.7, "lifetime_ps": 19, "percent_of_heat": 2.4}, {"branch": 2, "at": "q = (1/7, 0, −1/11)", "equivalent_wavevectors": 2, "frequency_cm-1": 25, "speed_km_per_s": 3.5, "lifetime_ps": 43, "percent_of_heat": 2.0}, {"branch": 1, "at": "q = (1/7, 1/5, −1/11)", "equivalent_wavevectors": 4, "frequency_cm-1": 29, "speed_km_per_s": 3.0, "lifetime_ps": 34, "percent_of_heat": 1.9}, {"branch": 1, "at": "q = (0, 0, 1/11)", "equivalent_wavevectors": 2, "frequency_cm-1": 23, "speed_km_per_s": 3.2, "lifetime_ps": 40, "percent_of_heat": 1.7}, {"branch": 3, "at": "q = (0, 1/5, 1/11)", "equivalent_wavevectors": 4, "frequency_cm-1": 55, "speed_km_per_s": 5.6, "lifetime_ps": 8.4, "percent_of_heat": 1.7}, {"branch": 3, "at": "q = (1/7, 1/5, −1/11)", "equivalent_wavevectors": 4, "frequency_cm-1": 54, "speed_km_per_s": 5.8, "lifetime_ps": 8.0, "percent_of_heat": 1.7}], "heat_capacity_weighted_anharmonic_linewidth_percent_of_frequency": 3.7, "cubic_forces_at_classical_thermal_displacements_percent_of_harmonic": 20, "four_phonon_percent_of_heat_carrying_phonons_scattering": 7, "tunnelling_percent_of_conductivity": 13}, "structure": {"cell": {"a": 7.2, "b": 11.349, "c": 5.107, "beta": 126.56}, "sites": [["La", "4e", 0, 0.1436, 0.25], ["Sb", "4e", 0, 0.587, 0.25], ["O", "8f", 0.1506, 0.2959, 0.664], ["O", "8f", 0.2143, 0.4666, 0.2128]], "relaxed_in": "r²SCAN", "starting_structure": "a calculated one from the Alexandria database"}, "ground_state": {"method": "r²SCAN", "program": "dft", "energy_above_hull_meV_per_atom": 43, "magnetic_order": "none"}, "notes_on_the_results": {"notes": ["The direction of the lowest principal value lies along b.", "The conductivity would be 7% higher without four-phonon scattering, and unchanged in the relaxation-time approximation.", "Our own correction for the longest sound waves, which phono3py's mesh samples poorly, gives 12% of the conductivity.", "The grains' walls are taken to scatter every phonon. The conductivity in grains includes 0.46 W/(m K) of tunnelling, which was calculated again with the walls' scattering added to the modes' widths. The values by axis within one grain include tunnelling.", "Tunnelling isn't calculated again for the mean values without four-phonon scattering and with one isotope of each element, but is held at 0.46 W/(m K).", "By the fitted force constants, the lowest optical mode at Γ is 97 cm⁻¹, with 82% of its kinetic energy on La and 13% on Sb; and the lowest mode of the waves that double the cell, at the zone-boundary point q = (1, 0, 0) ≡ (0, 1, 0), is 73 cm⁻¹, moving the atoms mostly along a, with 60% of its kinetic energy on La, 27% on Sb and 14% on O (12% on O1). A mode can be low because its atoms are heavy, so these shares needn't show which atom is held most loosely.", "A separate calculation of its harmonic spectrum, by frozen waves, found no imaginary mode at its own wavevectors.", "The remaining notes are on the crystal's structure and ground state.", "The crystal lies 43 meV per atom above another structure of this formula, one from the Materials Project in space group P2_1/c."]}, "run_times": {"this_property": ["Drawing of randomly displaced supercells: 2 s on 4 vCPUs (AMD EPYC).", "r²SCAN single point, 28 runs: from 4 s (60 atoms, 6 k-points) to 23 s (60 atoms, 2×2×2 k-mesh) on 16 vCPUs, summing to 5.5 min.", "r²SCAN single point, 94 runs: from 13 s (36 atoms, 4 k-points) to 47 s (48 atoms, 2×2×2 k-mesh) on 4 vCPUs (Intel Xeon), summing to 48 min.", "r²SCAN DFPT permittivity and Born charges with their ground state (12 atoms, 60 k-points, further k-points of its own for the field's response): 11 s on 16 vCPUs (Intel Xeon).", "phono3py and FourPhonon, phonon Boltzmann transport with three-phonon scattering and randomly sampled four-phonon processes, after a fit of force constants to given forces (12 atoms, 770 three-phonon q-points): 3.1 min on 16 vCPUs (AMD EPYC).", "Together these used 5.5 vCPU-hours."]}}